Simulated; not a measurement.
{"formula": "SrBi2Ta2O9", "space_group": "Cmc2_1", "property": "Seebeck coefficient against doping and temperature", "of": {"carriers": "electrons"}, "method": {"name": "Boltzmann equation at a constant relaxation time, on HSE06's bands with spin–orbit coupling, as our own script fitted them to its levels and r²SCAN's", "program": "The DFT code and BoltzTraP2 26.3.1", "known_error": "In our only tests with gaps over 1 eV in r²SCAN, on three oxides and TiCoSb, whose gaps reach 2.2 eV, it fell short of all 14 measured coefficients, typically by a third. Our checks add no k-points between the lines that a note describes, so a value can occasionally be off by several times what they show, above all where many bands cross near an edge, as in a supercell."}, "notes": ["Each mass is that of one parabolic band with as many electrons and the same conductivity or Seebeck coefficient.", "While one sign of carrier conducts, the coefficient depends on how the relaxation time changes with energy, and not on its length. The second set of values has scattering in proportion to the density of states, which in doped crystals missed measurements by more, nearly always falling short, and sometimes had the wrong sign.", "The highest power factor is sought among the dopings of 10¹⁷ to 10²¹ per cm³ that give the coefficient the carriers' own sign, and leave the Fermi level within 0.5 eV of the gap.", "Doping only moves the Fermi level in the static crystal's bands, which is crude at 10²¹ per cm³. Phonon drag and polarons are left out, and whether the crystal can be so doped or so heated isn't calculated.", "The remaining notes are on the crystal's structure and ground state.", "A crystal with this formula and space group has been made, but this one began from another, predicted structure, and needn't have the same arrangement of atoms.", "Without spin–orbit coupling, a wide gap in r²SCAN+rVV10 of an oxide of Bi is typically within about 10% of the measured edge of absorption.", "With spin–orbit coupling a gap in r²SCAN+rVV10 is usually too narrow, so it needn't be nearer the real one than the gap without."], "caution": "Some of these results are doubtful; see the notes after them.", "structure": {"cell": {"a": 30, "b": 5.529, "c": 5.512}, "sites": [["Sr", "4a", 0, 0.2452, 0], ["Bi", "8b", 0.1978, 0.2712, 0.564], ["Ta", "8b", 0.0691, 0.2536, 0.5001], ["O", "4a", 0, 0.2089, 0.5018], ["O", "8b", 0.0556, 0.5009, 0.7503], ["O", "8b", 0.0685, -0.0011, 0.2522], ["O", "8b", 0.131, 0.324, 0.5017], ["O", "8b", 0.2154, 0.39, 0.2151]], "relaxed_in": "r²SCAN+rVV10", "starting_structure": "a calculated one from the Materials Project"}, "values": {"net_doping_per_cm3": [1e+18, 1e+19, 1e+20, 1e+21], "seebeck_coefficient_microvolt_per_K": {"300 K": [-534, -337, -147, -47], "600 K": [-622, -424, -232, -87], "900 K": [-679, -481, -286, -118]}, "seebeck_coefficient_with_scattering_by_density_of_states_microvolt_per_K": {"300 K": [-515, -317, -121, -29], "600 K": [-574, -376, -179, -47], "900 K": [-620, -422, -227, -75]}, "seebeck_coefficient_by_axis_microvolt_per_K": {"a": {"300 K": [null, null, null, null], "600 K": [null, null, null, null], "900 K": [null, null, null, null]}, "b": {"300 K": [-547, -350, -164, -56], "600 K": [-652, -454, -262, -101], "900 K": [-708, -510, -314, -132]}, "c": {"300 K": [-529, -331, -139, -37], "600 K": [-604, -406, -213, -71], "900 K": [-657, -459, -264, -102]}}, "conductivity_over_relaxation_time_1e18_per_ohm_m_s": {"300 K": [0.026, 0.26, 2.5, 20], "600 K": [0.024, 0.24, 2.3, 19], "900 K": [0.022, 0.22, 2.1, 19]}, "conductivity_over_relaxation_time_by_axis_1e18_per_ohm_m_s": {"a": {"300 K": [null, null, null, null], "600 K": [null, null, null, null], "900 K": [null, null, null, null]}, "b": {"300 K": [0.024, 0.24, 2.5, 32], "600 K": [0.027, 0.27, 2.8, 31], "900 K": [0.028, 0.28, 2.9, 30]}, "c": {"300 K": [0.052, 0.52, 5.0, 28], "600 K": [0.045, 0.44, 4.2, 28], "900 K": [0.037, 0.37, 3.6, 26]}}, "fermi_level_above_the_conduction_band_bottom_eV": {"300 K": [-0.11, -0.04, 0.03, 0.22], "600 K": [-0.26, -0.14, 0.0, 0.21], "900 K": [-0.43, -0.25, -0.07, 0.19]}, "conductivity_mass_in_electron_masses": {"300 K": [1.1, 1.1, 1.1, 1.4], "600 K": [1.2, 1.2, 1.2, 1.4], "900 K": [1.3, 1.3, 1.3, 1.5]}, "seebeck_mass_in_electron_masses": {"300 K": [1.4, 1.4, 1.3, 1.6], "600 K": [1.4, 1.4, 1.4, 1.5], "900 K": [1.4, 1.4, 1.4, 1.5]}, "highest_power_factor_over_relaxation_time_1e10_W_per_m_K2_s": {"300 K": 5.5, "600 K": 16, "900 K": 27}, "doping_at_that_power_factor_per_cm3": {"300 K": 9e+19, "600 K": 5e+20, "900 K": 6e+20}, "seebeck_coefficient_at_that_power_factor_microvolt_per_K": {"300 K": -153, "600 K": -123, "900 K": -148}, "gap_of_these_bands_eV": 3.3}, "ground_state": {"method": "r²SCAN+rVV10", "program": "dft", "energy_above_hull_meV_per_atom": 120, "magnetic_order": "none"}, "notes_on_the_results": {"notes": ["The bands are r²SCAN's, corrected by a fit to HSE06's own levels at 34 k-points. Near the edges the fit misses a point that is left out of it by about 6 meV, on average.", "The bands have a gap of 3.30 eV, against a gap of 2.43 eV in r²SCAN with spin–orbit coupling.", "The sums count the calculated bands' states within 1.2 eV of the band edges, with BoltzTraP2's limit on the Fermi function's argument (fd._FD_XMAX) set to 60. For the second set, our script finds the mean squared velocity at each energy in bins of 0.005 meV, on up to eight randomly shifted k-meshes.", "BoltzTraP2 interpolated the bands from 626 k-points that symmetry leaves distinct, and misses further points near the edges by about 2 meV. The crystal's lattice planes lie up to 15.0 Å apart, so each k-point near a band edge was put on a line of 16 across the zone, at right angles to those planes. As a check, the sums were repeated with lines of half as many, and with a Fourier series that is smoother from one line to the next, each time with other random shifts. That changes the given tables of Seebeck coefficients and conductivities by 2% or less, with a coefficient's size taken as at least 86 μV/K and at most 500. The values along an axis are null wherever it conducts under 2% as well as the best, since the fit's errors of a few meV can exceed the bands' own dispersion along it.", "The values without an axis are for grains of all orientations side by side. It can conduct under 5% as well along a as it does at best, so the coefficient there is of little use.", "The remaining notes are on the crystal's structure and ground state.", "The crystal's relaxation moved far from the starting structure.", "The crystal lies 120 meV per atom above another structure of this formula, a measured one (COD 1525918) in space group Cmc2_1 too but with its atoms arranged differently."]}, "run_times": {"this_property": ["r²SCAN single point (28 atoms, 20 k-points): 28 s on 4 vCPUs (AMD EPYC).", "r²SCAN single point (28 atoms, 96 k-points): 26 s on 16 vCPUs (AMD EPYC).", "r²SCAN single point with band energies, 3 runs (28 atoms, 20 k-points): from 24 s (bands at 39 k-points) to 29 s (bands at 48 k-points) on 16 vCPUs (AMD EPYC), summing to 79 s.", "r²SCAN+SOC single point with band energies, 7 runs (28 atoms, 20 k-points): from 19 s (bands at 7 k-points) to 3.0 min (bands at 26 k-points) on 16 vCPUs, summing to 8.1 min.", "Gaussian-process model of a hybrid's correction to the bands, 3 runs: 2 to 4 s each on 4 vCPUs (Intel Xeon), summing to 8 s.", "HSE06+SOC single point with band energies, 5 runs (28 atoms, 9 k-points, bands at 6 k-points, light settings): 2.1 to 4.3 min each on 32 vCPUs (Intel Xeon), summing to 17 min.", "r²SCAN+SOC single point with band energies, 7 runs (28 atoms, 20 k-points, bands at 60 k-points): 2.8 to 7.4 min each on 16 vCPUs (Intel Xeon), summing to 35 min.", "BoltzTraP2, band interpolation and Boltzmann transport, 3 runs (28 atoms, 42 bands): from 30 s to 57 s (both of those: 626 irreducible k-points) on 4 vCPUs (AMD EPYC), summing to 2.1 min.", "Together these used 21 vCPU-hours."]}}